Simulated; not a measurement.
{"material": "amorphous SiO₂/largely crystalline HfO₂ with an oxide layer of 75% Pa and 25% V", "family": "dipole layers between amorphous silica and largely crystalline hafnia", "design": {"dopant": "V", "codopant": "Pa", "share": 75}, "added_cations_1e14_per_cm2": {"Pa": 5.44, "V": 1.81}, "method": "Learned potentials made this structure. NEP89 quenched the two films, and PET-MAD relaxed them, and then, with every mass set to 25 u, melted the middle of the stack at 5000 K, held it at 3200 K for 4.5 ps, cooled it to 1400 K in 9 ps and then to 100 K, and relaxed it. r²SCAN at 500 eV (PAW, Γ point, dipole correction) then relaxed it for up to 12 steps, towards 0.12 eV/Å. Atoms tagged 0 stayed where the potentials put them, and those tagged 2 moved as one body. The undoped stacks' and crystalline oxides' values were calculated beforehand in the DFT code, with the same PAW files. A threshold shift is the vacuum step of a blank, which is the same stack with a layer of HfO₂, less this stack's.", "check_against_measurements": "This method missed its check: for six elements, differences between mean shifts were 0.32 V off, where 0.25 was allowed and predicting no change gives 0.44. That supports a large change's direction, and not its size. The other quantities are unchecked. No measured shift was compared for Pa. No measured shift was compared for V.", "limits": "There is no silicon channel, gate metal or fixed charge, and the layer was put at the interface by hand. The potentials have no explicit long-range electrostatics. PET-MAD's energies favour large dipoles more than r²SCAN's do, so it probably exaggerates differences between layers. The slab's free faces can set its gap. The melt's height is fixed by an assumed volume for each oxide, which the added thickness mostly repeats.", "note": "This is one small glass. Its step scatters from glass to glass by 0.6 to 1.2 V, depending on the layer, so only the mean of many is a prediction. A state's shares are as the DFT code divides it among the atoms, and another division would give other shares.", "zero_of_the_shifts": "The blank only adds HfO₂ to HfO₂, which should shift nothing, yet its vacuum step lies 0.26 ± 0.05 V from that of the stack with no layer, for an unknown cause. So the zero of these shifts is unsure by about that much, and those from the blank were mostly more negative than the measured ones.", "threshold_shift_of_all_cells_V": {"mean": -0.267, "standard_error": 0.06, "cells": 127, "mean_from_the_stack_with_no_layer": -0.001}, "r2SCAN": {"vacuum_step_hafnia_less_silica_eV": -1.298, "slab_gap_eV": 2.398, "highest_filled_state_shares": {"O": 0.92, "Si": 0.0, "Hf": 0.03, "Pa": 0.05, "V": 0.0}, "lowest_empty_state_shares": {"O": 0.21, "Si": 0.0, "Hf": 0.01, "Pa": 0.12, "V": 0.65}, "threshold_shift_V": -0.273, "largest_force_left_eV_per_angstrom": 0.115, "dopants": {"Pa": {"effective_coordination_number": 5.51, "oxygen_bond_angstrom": 2.184, "share_of_its_oxygens_on_Si": 0.29, "share_of_its_oxygens_on_Hf": 0.5}, "V": {"effective_coordination_number": 3.75, "oxygen_bond_angstrom": 1.726, "share_of_its_oxygens_on_Si": 0.0, "share_of_its_oxygens_on_Hf": 0.5}}, "Si_O_Si_bridges": 43, "oxygens_on_one_Si": 10, "O_O_bonds": 0}, "structure_from_the_learned_potentials": {"cell_angstrom": [10.5, 10.5, 30.0], "elements": "O Si Si O O Si Si O O Si O O O O O O Si Si O O O O O Si O O O O O Si O O Si Si Si O O O O O Si O Si O O Si O Si O O O O O O Si Si Si O Si O Si O O O O O Si Si Si O O O O O O O Hf O O Hf Hf O Hf O Hf O O Hf O O O Hf O O Hf O Hf O O Hf O O O O Hf O O O Hf Hf O O O Hf O Hf O Hf O O O Hf O Hf O Hf O O O Hf O O Hf O O Hf O Hf O O O Hf O O O O O O O O Pa O Pa Pa O O Pa O O O O V O O Pa O V O O O O Pa", "tags": "0111011010010010000011001111000001011000110100110100011000110100110110001221211212112121121222211112112222122112222121112112211212111221221121221111111111111111111111111111", "positions_angstrom": [[3.617, 1.126, 7.49], [0.644, 4.801, 11.169], [4.848, 0.434, 12.938], [8.214, 1.005, 10.523], [2.63, 7.328, 5.664], [5.475, 3.215, 11.765], [1.2, 1.985, 10.646], [6.095, 4.151, 5.901], [0.442, 9.339, 15.37], [1.507, 3.139, 6.286], [9.418, 0.23, 6.118], [2.417, 8.451, 10.247], [2.141, 4.634, 6.047], [0.182, 6.115, 6.11], [9.558, 1.075, 18.813], [10.441, 2.784, 5.954], [6.279, 2.517, 6.091], [1.749, 6.162, 6.44], [7.219, 9.412, 6.969], [8.988, 1.961, 8.04], [3.678, 10.103, 12.082], [3.368, 4.549, 17.08], [2.459, 2.173, 5.39], [8.832, 9.543, 7.07], [5.998, 2.821, 10.272], [2.961, 7.61, 12.646], [9.851, 7.924, 10.929], [1.026, 9.323, 12.348], [9.32, 8.074, 6.674], [2.61, 7.685, 8.759], [4.846, 8.746, 6.43], [6.202, 2.205, 7.69], [6.778, 5.261, 6.891], [10.033, 8.643, 12.419], [9.443, 6.507, 7.046], [0.238, 0.952, 9.91], [9.449, 3.152, 13.5], [1.699, 2.822, 7.881], [9.465, 6.393, 8.677], [7.808, 2.2, 5.639], [7.767, 10.389, 11.658], [5.43, 7.493, 11.46], [3.26, 8.761, 6.207], [1.667, 5.857, 10.59], [5.09, 1.649, 5.374], [9.194, 1.832, 6.416], [2.69, 1.765, 10.016], [2.52, 8.967, 11.864], [9.324, 9.931, 8.569], [7.543, 6.605, 10.37], [3.969, 6.852, 9.073], [2.619, 8.9, 7.685], [6.53, 4.688, 8.391], [5.503, 2.905, 17.007], [0.599, 2.992, 13.307], [3.077, 2.262, 8.517], [6.088, 8.315, 7.337], [6.265, 6.781, 6.846], [9.151, 6.65, 10.239], [0.621, 3.458, 10.292], [3.602, 1.123, 5.86], [4.743, 2.011, 12.538], [8.343, 5.433, 6.546], [1.749, 6.509, 8.047], [7.442, 9.108, 10.785], [9.188, 6.396, 17.436], [5.746, 3.326, 8.768], [9.262, 0.891, 9.276], [6.54, 7.884, 10.385], [5.972, 8.356, 8.969], [3.092, 10.142, 5.357], [4.138, 3.494, 8.618], [6.67, 4.335, 18.92], [0.323, 7.962, 22.62], [0.372, 9.713, 24.574], [6.845, 9.681, 20.939], [1.738, 9.711, 23.1], [4.315, 9.787, 20.752], [6.576, 6.491, 14.246], [6.987, 2.704, 23.118], [0.331, 1.023, 20.483], [5.575, 0.959, 22.63], [5.488, 0.921, 20.297], [0.656, 2.716, 17.322], [9.578, 4.455, 24.21], [4.118, 7.894, 19.021], [8.43, 9.709, 24.64], [7.843, 6.219, 18.892], [2.939, 1.44, 16.492], [8.098, 4.454, 22.831], [1.74, 0.827, 18.929], [6.986, 6.205, 23.118], [3.173, 9.709, 24.634], [8.432, 6.209, 24.64], [1.737, 2.71, 23.097], [9.015, 7.517, 19.918], [5.588, 8.107, 20.417], [2.532, 9.469, 17.134], [1.087, 2.83, 14.805], [6.99, 9.706, 23.114], [1.605, 9.723, 20.969], [4.361, 2.609, 19.873], [5.616, 2.705, 24.59], [5.571, 4.454, 22.632], [1.736, 6.211, 23.1], [2.853, 7.962, 22.816], [7.769, 8.194, 15.875], [8.101, 7.956, 22.826], [9.577, 7.957, 24.21], [5.378, 4.346, 20.472], [1.566, 2.712, 20.957], [5.572, 7.95, 22.631], [8.431, 2.704, 24.643], [9.579, 0.958, 24.209], [5.617, 6.203, 24.59], [8.19, 2.707, 19.38], [0.321, 4.46, 22.618], [2.91, 9.568, 19.268], [9.478, 1.283, 15.855], [9.641, 9.228, 17.684], [0.374, 2.71, 24.575], [0.346, 4.353, 20.526], [9.614, 9.843, 20.7], [4.32, 4.458, 24.212], [5.616, 9.707, 24.581], [9.886, 3.214, 15.867], [1.494, 8.007, 19.016], [2.855, 0.959, 22.814], [9.07, 4.735, 19.662], [4.32, 7.958, 24.212], [6.862, 8.148, 18.829], [1.448, 6.696, 16.536], [0.262, 8.039, 20.578], [2.851, 4.463, 22.816], [0.373, 6.209, 24.576], [8.312, 9.693, 19.211], [0.326, 0.964, 22.618], [4.321, 0.957, 24.21], [7.084, 0.916, 19.057], [6.743, 2.669, 20.964], [8.104, 0.957, 22.823], [4.164, 10.286, 16.431], [3.174, 2.71, 24.626], [3.174, 6.212, 24.631], [9.569, 2.612, 20.814], [4.524, 0.245, 18.399], [4.632, 0.173, 14.505], [1.121, 1.854, 12.261], [1.056, 4.442, 12.689], [8.294, 3.298, 17.34], [2.694, 6.289, 18.149], [4.343, 4.359, 11.661], [10.031, 7.547, 15.981], [2.789, 2.816, 18.054], [6.422, 0.172, 12.504], [1.147, 6.204, 21.02], [3.709, 6.286, 11.167], [7.084, 3.96, 15.159], [9.039, 9.948, 12.56], [1.501, 4.562, 18.888], [6.779, 3.921, 12.455], [6.388, 7.287, 15.774], [3.91, 5.395, 19.743], [9.592, 5.363, 11.188], [8.171, 5.031, 13.522], [5.054, 8.313, 16.066], [6.69, 3.982, 16.825], [9.486, 5.208, 15.096], [9.722, 7.521, 13.553], [6.474, 5.915, 16.989], [6.5, 6.226, 20.826], [0.491, 0.333, 16.861]]}, "structure_after_r2SCAN": {"cell_angstrom": [10.5, 10.5, 30.0], "elements": "O Si Si O O Si Si O O Si O O O O O O Si Si O O O O O Si O O O O O Si O O Si Si Si O O O O O Si O Si O O Si O Si O O O O O O Si Si Si O Si O Si O O O O O Si Si Si O O O O O O O Hf O O Hf Hf O Hf O Hf O O Hf O O O Hf O O Hf O Hf O O Hf O O O O Hf O O O Hf Hf O O O Hf O Hf O Hf O O O Hf O Hf O Hf O O O Hf O O Hf O O Hf O Hf O O O Hf O O O O O O O O Pa O Pa Pa O O Pa O O O O V O O Pa O V O O O O Pa", "tags": "0111011010010010000011001111000001011000110100110100011000110100110110001221211212112121121222211112112222122112222121112112211212111221221121221111111111111111111111111111", "positions_angstrom": [[3.617, 1.126, 7.49], [0.708, 4.799, 11.104], [4.916, 0.463, 12.872], [8.286, 1.029, 10.534], [2.63, 7.328, 5.664], [5.589, 3.242, 11.777], [1.248, 1.962, 10.625], [6.095, 4.151, 5.901], [0.874, 9.175, 15.35], [1.507, 3.139, 6.286], [9.418, 0.23, 6.118], [2.464, 8.448, 10.248], [2.141, 4.634, 6.047], [0.182, 6.115, 6.11], [9.968, 0.867, 18.71], [10.441, 2.784, 5.954], [6.279, 2.517, 6.091], [1.749, 6.162, 6.44], [7.219, 9.412, 6.969], [8.988, 1.961, 8.04], [3.731, 10.152, 12.025], [3.886, 4.39, 17.173], [2.459, 2.173, 5.39], [8.832, 9.543, 7.07], [6.027, 2.827, 10.266], [2.995, 7.647, 12.611], [9.912, 7.92, 10.918], [1.082, 9.393, 12.3], [9.32, 8.074, 6.674], [2.61, 7.685, 8.759], [4.846, 8.746, 6.43], [6.202, 2.205, 7.69], [6.778, 5.261, 6.891], [10.121, 8.652, 12.4], [9.443, 6.507, 7.046], [0.283, 0.936, 9.886], [9.667, 3.061, 13.5], [1.699, 2.822, 7.881], [9.465, 6.393, 8.677], [7.808, 2.2, 5.639], [7.833, 10.392, 11.631], [5.431, 7.552, 11.427], [3.26, 8.761, 6.207], [1.747, 5.849, 10.542], [5.09, 1.649, 5.374], [9.194, 1.832, 6.416], [2.735, 1.746, 10.008], [2.573, 9.016, 11.838], [9.324, 9.931, 8.569], [7.576, 6.626, 10.404], [3.969, 6.852, 9.073], [2.619, 8.9, 7.685], [6.53, 4.688, 8.391], [5.876, 2.656, 16.984], [0.809, 3.006, 13.268], [3.077, 2.262, 8.517], [6.088, 8.315, 7.337], [6.265, 6.781, 6.846], [9.18, 6.659, 10.238], [0.658, 3.435, 10.271], [3.602, 1.123, 5.86], [4.805, 2.057, 12.54], [8.343, 5.433, 6.546], [1.749, 6.509, 8.047], [7.5, 9.129, 10.733], [9.616, 6.2, 17.35], [5.746, 3.326, 8.768], [9.296, 0.895, 9.264], [6.576, 7.911, 10.375], [5.972, 8.356, 8.969], [3.092, 10.142, 5.357], [4.138, 3.494, 8.618], [7.074, 4.169, 18.827], [0.77, 7.777, 22.527], [0.819, 9.528, 24.482], [7.28, 9.478, 20.84], [2.184, 9.527, 23.007], [4.764, 9.614, 20.656], [6.891, 6.386, 14.227], [7.433, 2.52, 23.025], [0.746, 0.832, 20.4], [6.022, 0.775, 22.537], [5.92, 0.762, 20.218], [1.053, 2.571, 17.309], [10.025, 4.271, 24.117], [4.556, 7.767, 18.888], [8.877, 9.524, 24.547], [8.291, 6.037, 18.803], [3.214, 1.309, 16.457], [8.545, 4.27, 22.738], [2.14, 0.652, 18.85], [7.433, 6.021, 23.025], [3.62, 9.525, 24.541], [8.879, 6.024, 24.547], [2.184, 2.526, 23.004], [9.459, 7.352, 19.806], [6.016, 7.906, 20.323], [2.966, 9.305, 17.066], [1.432, 2.945, 14.72], [7.436, 9.522, 23.021], [2.04, 9.547, 20.88], [4.792, 2.479, 19.842], [6.063, 2.52, 24.498], [6.018, 4.27, 22.539], [2.183, 6.027, 23.007], [3.299, 7.777, 22.723], [8.203, 8.021, 15.855], [8.548, 7.772, 22.734], [10.023, 7.773, 24.117], [5.808, 4.208, 20.418], [2.002, 2.52, 20.848], [6.019, 7.766, 22.538], [8.878, 2.52, 24.55], [10.025, 0.774, 24.116], [6.064, 6.019, 24.498], [8.613, 2.52, 19.292], [0.768, 4.276, 22.525], [3.344, 9.418, 19.193], [9.974, 1.2, 15.737], [10.082, 9.035, 17.577], [0.82, 2.526, 24.482], [0.782, 4.163, 20.444], [10.046, 9.655, 20.614], [4.766, 4.274, 24.119], [6.063, 9.523, 24.488], [10.294, 3.137, 15.899], [1.954, 7.835, 18.948], [3.302, 0.774, 22.721], [9.518, 4.532, 19.545], [4.767, 7.773, 24.119], [7.285, 7.958, 18.738], [1.838, 6.486, 16.522], [0.698, 7.858, 20.496], [3.298, 4.279, 22.723], [0.819, 6.024, 24.483], [8.733, 9.489, 19.132], [0.773, 0.78, 22.525], [4.768, 0.773, 24.118], [7.5, 0.725, 18.97], [7.195, 2.495, 20.869], [8.55, 0.773, 22.73], [4.53, 10.189, 16.361], [3.621, 2.526, 24.534], [3.621, 6.027, 24.538], [10.001, 2.425, 20.713], [4.881, 0.204, 18.337], [4.756, 0.119, 14.424], [1.275, 1.847, 12.235], [1.166, 4.466, 12.614], [8.638, 3.122, 17.248], [3.138, 6.145, 18.129], [4.539, 4.468, 11.702], [10.452, 7.369, 15.881], [3.226, 2.626, 18.064], [6.478, 0.205, 12.434], [1.567, 6.019, 20.914], [3.753, 6.324, 11.159], [7.343, 3.859, 15.138], [9.071, 9.904, 12.558], [2.019, 4.363, 18.847], [6.958, 3.817, 12.461], [6.786, 7.177, 15.768], [4.392, 5.364, 19.804], [9.66, 5.361, 11.155], [8.391, 4.892, 13.515], [5.508, 8.283, 16.013], [7.004, 3.802, 16.817], [9.764, 5.125, 15.019], [9.932, 7.516, 13.542], [6.851, 5.782, 16.944], [6.998, 6.05, 20.752], [0.882, 0.182, 16.812]]}, "run_times": ["melt and quench of 2 cells with the learned potential PET-MAD, 64 runs (172 atoms): 1,989 to 6,439 s each on 4 vCPUs (AMD EPYC, Intel Xeon).", "r²SCAN relaxation, 128 runs (172 atoms): 423 to 2,079 s each on 16 vCPUs (AMD EPYC, Intel Xeon).", "HSE06 single point, 4 runs (172 atoms): 623 to 1,666 s each on 16 vCPUs (AMD EPYC, Intel Xeon)."]}